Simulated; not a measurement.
{"formula": "Tl2YInCl6", "space_group": "R3", "property": "spin–orbit splittings at the band edges", "method": {"name": "r²SCAN with spin–orbit coupling", "program": "dft", "known_error": "In our tests on 11 semiconductors with no atom heavier than tellurium, r²SCAN's split-off energies were typically 5% under the measured ones (in Carrier and Wei, arXiv:cond-mat/0403409), while its gaps are usually too narrow, and its spin splittings have had only one test against measurement (Sakano et al., arXiv:1205.3005)."}, "notes": ["The bands, and so the gap, were made self-consistent with spin–orbit coupling, with no atom moved.", "Coordinates of k are in the reciprocal axes of the conventional cell.", "The remaining notes are on the crystal's structure and ground state.", "The gap of a halide in r²SCAN+rVV10 is typically 25 to 35% too narrow, by our tests.", "With spin–orbit coupling a gap in r²SCAN+rVV10 is usually too narrow, so it needn't be nearer the real one than the gap without."], "caution": "The crystal's structure or ground state is in some doubt; see the notes after the results.", "structure": {"cell": {"a": 7.97, "c": 16.574}, "sites": [["Tl", "3a", 0, 0, 0], ["Tl", "3a", 0, 0, 0.4802], ["Y", "3a", 0, 0, 0.7275], ["In", "3a", 0, 0, 0.2471], ["Cl", "9b", 0.0259, 0.4158, 0.4753], ["Cl", "9b", 0.0817, 0.6801, 0.2946]], "relaxed_in": "r²SCAN+rVV10", "starting_structure": "a calculated one from the Alexandria database"}, "values": {"r²SCAN_gap_without_the_coupling_eV": 3.01, "r²SCAN_gap_with_the_coupling_eV": 2.8, "valence_top_at": "Γ", "conduction_bottom_at": "near k = (0.28, −0.11, 1.47)", "valence_spin_splitting_meV": 0, "valence_spin_splitting_coefficient_α_eV_Å": "under 0.05", "conduction_spin_splitting_meV": 120}, "ground_state": {"method": "r²SCAN+rVV10", "program": "dft", "energy_above_hull_meV_per_atom": 60, "magnetic_order": "none"}, "notes_on_the_results": {"notes": ["Without the coupling, neither edge is a threefold level that lies clear of the other bands, so no split-off energy is given.", "Spins at the valence edge: the band's two branches lie within 1 meV of each other. Near Γ they have no splitting that is linear in k, or one with a coefficient under 0.05 eV Å. The fit gives about 0.010, which is too small to be resolved here.", "Spins at the conduction edge: the band's two branches lie 118 meV apart. The edge is a valley away from the k-points at which time reversal makes them meet, so it has no linear coefficient. Of such points the band comes nearest to the edge at the zone-boundary point k = (0, 0, 1.5), 45 meV higher, near which its branches part by 2αk, with α of 0.33 eV Å across [0 0 1] and 0.08 along it.", "The remaining notes are on the crystal's structure and ground state.", "The crystal's relaxation moved far from the starting structure."]}, "run_times": {"this_property": ["r²SCAN single point, 2 runs (10 atoms): 9 s (50 k-points) and 36 s (162 k-points) on 4 vCPUs (Intel Xeon).", "r²SCAN single point with band energies, 2 runs (10 atoms, 50 k-points): 12 s (bands at 6 k-points) and 29 s (bands at 46 k-points) on 4 vCPUs (Intel Xeon).", "r²SCAN+SOC single point with band energies (10 atoms, 50 k-points, with a search for the band edges over many further k-points): 17 s on 16 vCPUs (Intel Xeon).", "Together these used 10 vCPU-minutes."]}}